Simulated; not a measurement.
{"formula": "Ba2ErCu3O7", "space_group": "Pmmm", "property": "orbital make-up of the electronic states", "method": {"name": "r²SCAN, with Löwdin's projections of the states", "program": "our DFT code", "known_error": "In our tests on 61 crystals, our DFT code and VASP agreed within 0.05 eV on a centre and 1 point on a share nine times in ten, but another choice of orbitals often changes a share by 10 to 60% of itself, and typically moves a centre by 0.1 eV, or by 0.3 for an early metal's d and 0.7 for a metal's p."}, "notes": ["Our DFT code projects the states on free atoms' orbitals, made orthogonal by Löwdin's method, and our own script averages over energy, so counts and shares are approximate.", "A shell's centre is the mean energy of the middle 80% of its filled states, over all its element's atoms, and its marks are the means around their 10% and 90% points. Its count includes its share of the bonds, so a formally empty shell has one too.", "What a shell has below the lowest energy that is counted, as in the 2s bands of N, O and F, is left out, so its count can be short.", "Energies are from the Fermi level, and states are counted down to −12 eV, or −17 for Ba 5p. A shell may have gaps between its marks, so its centre is a mean and needn't be a level. Weight in a distant band can pull a mark far out, and the centre too.", "Densities of states are of both spins, and are converged to about 5%, except beside narrow peaks and in dips. Those at the Fermi level are averaged over about 0.1 eV, so beside a steep edge they take in its tail.", "The rest of the states lies in shells that aren't named, such as most elements' outer s, or in no orbital, as between the atoms. Most metals' empty p shells aren't projected on, so their neighbours' counts and shares take in part of that weight.", "The empty d shell of Ba is projected on for the shares, and not for the counts.", "The d shells of Ba and Er are wide enough to take in part of the neighbours' states, so their weight in the filled states and at the Fermi level can be too high.", "These states are calculated without spin–orbit coupling, which would split Ba 5p.", "The remaining notes are on the crystal's structure and ground state.", "Er is calculated as trivalent, with its 4f electrons held in the core, so their moment and levels are left out. Its PAW file is pslibrary's, regenerated with an added f projector that was set by agreement with VASP.", "Without a U, r²SCAN can turn an insulating oxide or halide with moments into a metal.", "r²SCAN can give a metal moments that are too large, or that the real one lacks, and can choose the wrong order."], "values": {"filled_shells": {"Ba 5p": {"electrons_per_atom": 5.9, "centre_eV": -10.91, "lower_mark_eV": -11.3, "upper_mark_eV": -9.4}, "Er 5d": {"electrons_per_atom": 1.2, "centre_eV": -3.8, "lower_mark_eV": -6.1, "upper_mark_eV": -1.6}, "Cu 3d": {"electrons_per_atom": 9.2, "centre_eV": -2.82, "lower_mark_eV": -5.0, "upper_mark_eV": -1.0}, "O 2p": {"electrons_per_atom": 5.1, "centre_eV": -2.76, "lower_mark_eV": -5.4, "upper_mark_eV": -0.7}}, "states_at_the_fermi_level_per_eV_per_atom": 0.19, "mean_states_per_eV_per_atom_in_ranges_from_the_fermi_level": {"−1.5 to 0 eV": 0.91, "−0.3 to 0 eV": 0.35, "0 to 0.3 eV": 0.14, "0 to 1.5 eV": 0.13}, "shares_at_the_fermi_level_percent": {"O 2p": 52, "Cu 3d": 39, "Ba 5d": 1, "the rest": 8}, "states_at_the_fermi_level_per_eV_per_atom_of_its_element": {"Ba 5d": 0.015, "Er 5d": 0.009, "Cu 3d": 0.32, "O 2p": 0.19}}, "structure": {"cell": {"a": 3.806, "b": 3.858, "c": 11.615}, "sites": [["Ba", "2q", 0, 0, 0.3172], ["Er", "1a", 0, 0, 0], ["Cu", "1h", 0.5, 0.5, 0.5], ["Cu", "2t", 0.5, 0.5, 0.1434], ["O", "1d", 0.5, 0, 0.5], ["O", "2r", 0, 0.5, 0.1199], ["O", "2s", 0.5, 0, 0.1202], ["O", "2t", 0.5, 0.5, 0.3407]], "relaxed_in": "r²SCAN", "starting_structure": "a calculated one from the Materials Project"}, "ground_state": {"method": "r²SCAN", "program": "our DFT code", "energy_above_hull_meV_per_atom": 12, "magnetic_order_without_4f_moments": "antiferromagnetic"}, "notes_on_the_results": {"notes": ["Within 1.5 eV of the Fermi level the density of states, per eV and atom and averaged over about 0.1 eV, is highest (1.30) at −0.95 eV. It stays above half of that from −2.78 to −0.33 eV, which reaches beyond those 1.5 eV. Within 1.5 eV of the Fermi level it is lowest (0.076) at +0.40 eV."]}, "run_times": {"this_property": ["Our DFT code, r²SCAN single point with density of states, 2 runs (26 atoms, 7×7×7 k-mesh, 13×13×13 k-mesh for the density of states, spin-polarised): 5.5 to 11 min each on 16 vCPUs (AMD EPYC).", "Of these, the runs added for the analysis of the shells (methods run: r²SCAN) used 87 vCPU-minutes.", "Of these, the runs added for the analysis of the Fermi level (methods run: r²SCAN) used 2.8 vCPU-hours.", "A calculation may also rest on runs that weren't added for it."]}}